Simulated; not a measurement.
{"formula": "TiNb2O7", "space_group": "Cm", "property": "large polarons", "method": {"name": "r²SCAN, by Fröhlich's model and Feynman's solution of it, from the band masses, the Born charges and the vibrations at Γ", "program": "dft", "known_error": "In our tests on six simple semiconductors and halides, the electrons' coupling lay within 20% of the value that follows from measurements in five (listed by Devreese, arXiv:cond-mat/0004497) and was half of it in CuCl (whose measured phonon we took from memory), and holes, edges of d or f bands and compounds of Pb, Bi or Po weren't tested."}, "notes": ["Masses are in electron masses, at the polar phonons' energy from each band edge, and α is the Fröhlich coupling. The model leaves out short-range forces, which can trap a carrier whatever its α.", "Here k is in the reciprocal vectors of the cell that is given.", "The remaining notes are on the crystal's structure and ground state.", "The gap in r²SCAN is typically 20 to 30% too narrow, by our tests."], "caution": "Some of these results are doubtful; see the notes after them.", "structure": {"cell": {"a": 20.558, "b": 3.809, "c": 11.908, "beta": 120.61}, "sites": [["Ti", "2a", 0, 0, 0], ["Ti", "2a", 0.2161, 0, 0.728], ["Ti", "2a", 0.5937, 0, 0.725], ["Nb", "2a", 0.1106, 0, 0.3647], ["Nb", "2a", 0.1772, 0, 0.9891], ["Nb", "2a", 0.2931, 0, 0.3643], ["Nb", "2a", 0.3684, 0, 0.9897], ["Nb", "2a", 0.4126, 0, 0.7351], ["Nb", "2a", 0.4772, 0, 0.3646], ["O", "2a", 0.0013, 0, 0.3614], ["O", "2a", 0.0431, 0, 0.1683], ["O", "2a", 0.0839, 0, 0.9817], ["O", "2a", 0.1198, 0, 0.7646], ["O", "2a", 0.1669, 0, 0.5494], ["O", "2a", 0.193, 0, 0.3443], ["O", "2a", 0.2432, 0, 0.163], ["O", "2a", 0.2675, 0, 0.9433], ["O", "2a", 0.3165, 0, 0.7797], ["O", "2a", 0.3437, 0, 0.5578], ["O", "2a", 0.3922, 0, 0.3744], ["O", "2a", 0.4184, 0, 0.17], ["O", "2a", 0.4667, 0, 0.9569], ["O", "2a", 0.5035, 0, 0.7405], ["O", "2a", 0.5424, 0, 0.5525], ["O", "2a", 0.5832, 0, 0.3574], ["O", "2a", 0.6654, 0, 0.9398], ["O", "2a", 0.6946, 0, 0.7358], ["O", "2a", 0.7924, 0, 0.356], ["O", "2a", 0.8907, 0, 0.9834], ["O", "2a", 0.9214, 0, 0.7829]], "relaxed_in": "r²SCAN", "starting_structure": "a calculated one from the Materials Project"}, "values": {"electron_frohlich_coupling": null, "electron_polaron_binding_meV": null, "electron_polaron_mass_m_e": null, "hole_frohlich_coupling": null, "hole_polaron_binding_meV": null, "hole_polaron_mass_m_e": null, "mean_longitudinal_polar_phonon_meV": null}, "ground_state": {"method": "r²SCAN", "program": "dft", "energy_above_hull_meV_per_atom": 9, "magnetic_order": "none"}, "notes_on_the_results": {"notes": ["A vibration at Γ is imaginary, at 133i cm⁻¹, so the crystal would distort. That vibration's kinetic energy is 77% Nb and 23% O.", "ε∞ is 5.30. What follows is for the undistorted crystal, and leaves out any vibration that stays imaginary with the long wave's own field. By the others, 1/ε∞ − 1/ε₀, as a mean over directions, is 0.169. The longitudinal polar modes that screen most lie between 45 and 123 meV. Of all this, only ε∞ counts as a value.", "Electrons, at Γ: the conductivity mass is 1.1, and α uses ⟨√m⟩² = 1.3. Summed over the polar modes, α is 2.51, and with a mean phonon of 85 meV the length √(ħ/2mω) is 5.8 Å. That is only a few atomic spacings, so the model's values are rough, and the carrier may well trap itself and hop. The polaron is bound by 222 meV, and its mass is 2.0. With the band's anisotropy, the coupling is taken to add to the polaron's mass as α = 3.03 would in a round band. By direction and band, the masses run from about 0.55 to 4.3 or more, so one mass stands for them only roughly. None of these numbers for the electrons counts as a value, since the crystal would distort.", "Holes, at the zone-boundary point k = (0.5, 0.5, −0.5): the conductivity mass is 3.8, and α uses ⟨√m⟩² = 23. Summed over the polar modes, α is 10.64, and with a mean phonon of 85 meV the length √(ħ/2mω) is 1.4 Å. The polaron is bound by 1270 meV, and its mass is 130. With the band's anisotropy, the coupling is taken to add to the polaron's mass as α = 8.11 would in a round band. By direction and band, the masses run from about 4.2 to 390 or more, so one mass stands for them only roughly. The polaron's binding and mass are unsure, since so strongly coupled a carrier may well trap itself and hop, which a large polaron's model doesn't describe. None of these numbers for the holes counts as a value, since the crystal would distort, and since in some directions their band turns back short of the energy at which its mass is fitted, which can make the conductivity mass several times too light."]}, "run_times": {"this_property": ["r²SCAN DFPT Γ-point phonons, permittivity and Born charges with their ground state (30 atoms, 40 k-points, further k-points of its own for the field's response): 2.7 min on 16 vCPUs (AMD EPYC).", "r²SCAN single point with band energies, 2 runs (30 atoms, 24 k-points): 53 s (bands at 105 k-points) and 2.0 min (bands at 189 k-points) on 16 vCPUs (Intel Xeon).", "Together these used 90 vCPU-minutes."]}}